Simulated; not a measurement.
{"formula": "Zr2ON2", "space_group": "P1", "property": "surface energy and band edges", "of": {"face": "(0 0 1)", "terminations": ["N, with ZrO at 0.10 Å beneath it as cut", "ZrON2, with 2 Zr at 0.19 Å beneath it as cut"]}, "method": {"name": "r²SCAN on a slab", "program": "dft"}, "notes": ["The cut breaks 9.6 Zr–N (2.14 to 2.24 Å) and 6.9 Zr–O (2.15 to 2.27 Å) bonds per nm², for the two new faces together.", "The slab's two sides differ, so its energy and stress are their means, and any pair of numbers is in the order of the terminations.", "The slab is bare and stoichiometric. A learned potential (PET-OMat) chose its cut.", "The remaining notes are on the crystal's structure and ground state.", "The gap in r²SCAN is typically 20 to 30% too narrow, by our tests."], "caution": "Some of these results are doubtful; see the notes after them.", "values": {"mean_surface_energy_J_per_m2": null, "ionisation_energy_eV": null, "electron_affinity_eV": null}, "structure": {"cell": {"a": 8.772, "b": 8.777, "c": 8.796, "alpha": 109.43, "beta": 109.42, "gamma": 109.43}, "sites": [["Zr", "1a", 0, 0, 0], ["Zr", "1a", 0.0034, 0.5009, 0.4927], ["Zr", "1a", 0.0417, 0.7843, 0.3204], ["Zr", "1a", 0.2204, 0.7494, 0.0427], ["Zr", "1a", 0.2468, 0.0384, 0.7793], ["Zr", "1a", 0.255, 0.5306, 0.274], ["Zr", "1a", 0.2833, 0.3145, 0.5337], ["Zr", "1a", 0.4686, 0.2919, 0.2493], ["Zr", "1a", 0.5011, 0.0689, 0.5691], ["Zr", "1a", 0.5083, 0.5642, 0.0707], ["Zr", "1a", 0.5472, 0.7828, 0.8189], ["Zr", "1a", 0.7258, 0.2554, 0.0321], ["Zr", "1a", 0.7561, 0.5425, 0.7958], ["Zr", "1a", 0.7682, 0.0334, 0.2855], ["Zr", "1a", 0.7939, 0.8163, 0.5347], ["Zr", "1a", 0.9738, 0.2852, 0.7532], ["O", "1a", 0.2691, 0.9977, 0.0209], ["O", "1a", 0.2881, 0.5862, 0.5601], ["O", "1a", 0.4779, 0.9811, 0.7651], ["O", "1a", 0.4828, 0.814, 0.0487], ["O", "1a", 0.5336, 0.2929, 0.51], ["O", "1a", 0.7093, 0.0237, 0.5082], ["O", "1a", 0.7205, 0.2746, 0.3046], ["O", "1a", 0.9924, 0.5461, 0.7497], ["N", "1a", 0.0186, 0.7618, 0.5628], ["N", "1a", 0.0258, 0.2645, 0.5219], ["N", "1a", 0.0286, 0.0806, 0.7959], ["N", "1a", 0.2144, 0.2612, 0.255], ["N", "1a", 0.222, 0.4937, 0.0114], ["N", "1a", 0.2513, 0.0718, 0.5507], ["N", "1a", 0.3071, 0.8094, 0.3191], ["N", "1a", 0.4964, 0.303, 0.0142], ["N", "1a", 0.5145, 0.5245, 0.8152], ["N", "1a", 0.528, 0.5654, 0.3303], ["N", "1a", 0.7394, 0.7598, 0.7379], ["N", "1a", 0.7636, 0.3014, 0.8239], ["N", "1a", 0.7889, 0.7995, 0.2727], ["N", "1a", 0.7944, 0.0447, 0.0563], ["N", "1a", 0.9824, 0.4986, 0.2432], ["N", "1a", 0.984, 0.7709, 0.0531]], "relaxed_in": "r²SCAN", "starting_structure": "a calculated one from the Materials Project", "slab": {"atoms": 120, "thickness_A": 21.6, "surface_cell": {"a": 8.77, "b": 8.78, "gamma": 109.4}}}, "ground_state": {"method": "r²SCAN", "program": "dft", "energy_above_hull_meV_per_atom": 0, "magnetic_order": "none"}, "notes_on_the_results": {"notes": ["As cut, the slab has an electric field inside, from a polar cut or from charge that passes between its sides, and it wasn't relaxed. Another termination of this face needn't have one. Such a field tilts a slab's levels, and makes its energy depend on its thickness. So its figures are unreliable, and none is given as a value."], "on_the_method": {"known_error": "None applies, since it gives no value."}}, "run_times": {"this_property": ["The learned potential PET-OMat, first guess at the structure, which DFT may not use (40 atoms): 12 s on 4 vCPUs (AMD EPYC).", "The learned potential PET-OMat, screening and relaxations of candidate slabs, 7 runs: from 86 s (at most 128 atoms, 1 face) to 6.5 min (at most 128 atoms, 12 faces) on 16 vCPUs, summing to 19 min.", "r²SCAN single point, 27 runs: from 10 s (40 atoms, 36 k-points) to 13 min (120 atoms, 49 k-points, cell with vacuum) on 16 vCPUs, summing to 97 min.", "r²SCAN single point with band energies, 2 runs (40 atoms, bands at 1 k-point): 14 s (18 k-points) and 23 s (3×3×3 k-mesh) on 16 vCPUs (Intel Xeon).", "HSE06 single point with band energies (40 atoms, 3×3×3 k-mesh, bands at 2 k-points): 69 s on 32 vCPUs (AMD EPYC).", "Together these used 32 vCPU-hours.", "These runs were for 10 cuts of its faces together."]}}